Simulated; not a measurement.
{"formula": "RbH2I3O9", "space_group": "P1", "property": "surface energy and band edges", "of": {"face": "(0 1 1)", "terminations": ["H (out of RbHO), with O at 0.49 Å, O at 1.24 Å, H (out of HO) at 1.41 Å, O at 1.64 Å, half a plane of O at 1.86 Å, I at 2.05 Å, O at 3.00 Å, H at 3.14 Å, IO at 3.52 Å, I at 3.78 Å, O at 3.90 Å, O at 4.00 Å, O at 4.24 Å and IO at 4.55 Å beneath it as cut", "H, with O at 0.23 Å, O at 1.57 Å, I at 2.06 Å, O at 2.16 Å, half a plane of O at 2.46 Å, O (out of HO) at 2.95 Å, I at 3.22 Å, RbO (out of RbHO) at 4.28 Å and Rb at 4.69 Å beneath it as cut"]}, "method": {"name": "r²SCAN on a slab", "program": "dft"}, "notes": ["The cut isn't flat, but goes round some atoms.", "The cut breaks 8.0 Rb–O (2.88 to 3.10 Å) bonds per nm², besides 2.7 H–O (1.68 to 1.75 Å) contacts, for the two new faces together.", "The slab's two sides differ, so its energy and stress are their means, and any pair of numbers is in the order of the terminations.", "The slab is bare and stoichiometric. A learned potential (PET-OMat) chose its cut.", "The values leave out spin–orbit coupling.", "The remaining notes are on the crystal's structure and ground state.", "The gap in r²SCAN is typically 20 to 30% too narrow, by our tests."], "caution": "Some of these results are doubtful; see the notes after them.", "structure": {"cell": {"a": 7.482, "b": 7.591, "c": 8.245, "alpha": 77.96, "beta": 85.04, "gamma": 82.76}, "sites": [["Rb", "1a", 0, 0, 0], ["Rb", "1a", 0.2767, 0.63, 0.3044], ["H", "1a", 0.1271, 0.8703, 0.6398], ["H", "1a", 0.1652, 0.3113, 0.6815], ["H", "1a", 0.5654, 0.2275, 0.4782], ["H", "1a", 0.7156, 0.4057, 0.8189], ["I", "1a", 0.2992, 0.5148, 0.8151], ["I", "1a", 0.4918, 0.1343, 0.2321], ["I", "1a", 0.5409, 0.9434, 0.8007], ["I", "1a", 0.7482, 0.6876, 0.4878], ["I", "1a", 0.7844, 0.5016, 0.0652], ["I", "1a", 0.9771, 0.1483, 0.4664], ["O", "1a", 0.0022, 0.5773, 0.0563], ["O", "1a", 0.0472, 0.355, 0.5002], ["O", "1a", 0.1034, 0.0015, 0.6488], ["O", "1a", 0.1792, 0.6534, 0.6457], ["O", "1a", 0.2297, 0.287, 0.7861], ["O", "1a", 0.2734, 0.0584, 0.2426], ["O", "1a", 0.3763, 0.7886, 0.9009], ["O", "1a", 0.4482, 0.2426, 0.4249], ["O", "1a", 0.4534, 0.3532, 0.0944], ["O", "1a", 0.5212, 0.4798, 0.7162], ["O", "1a", 0.5509, 0.851, 0.4999], ["O", "1a", 0.5955, 0.0179, 0.985], ["O", "1a", 0.6788, 0.6124, 0.308], ["O", "1a", 0.7409, 0.7832, 0.7954], ["O", "1a", 0.7581, 0.1626, 0.5759], ["O", "1a", 0.8251, 0.2812, 0.2043], ["O", "1a", 0.8308, 0.3875, 0.8754], ["O", "1a", 0.9103, 0.8381, 0.3819]], "relaxed_in": "r²SCAN", "starting_structure": "a measured one from the Crystallography Open Database", "slab": {"atoms": 90, "thickness_A": 18.2, "surface_cell": {"a": 7.48, "b": 9.97, "gamma": 88.6}}}, "values": {"mean_surface_energy_J_per_m2": null, "ionisation_energy_eV": null, "electron_affinity_eV": null}, "ground_state": {"method": "r²SCAN", "program": "dft", "energy_above_hull_meV_per_atom": 0, "magnetic_order": "none"}, "notes_on_the_results": {"notes": ["As cut, the slab has an electric field inside, from a polar cut or from charge that passes between its sides, and it wasn't relaxed. Another termination of this face needn't have one. Such a field tilts a slab's levels, and makes its energy depend on its thickness. So its figures are unreliable, and none is given as a value."], "on_the_method": {"known_error": "None applies, since it gives no value."}}, "run_times": {"this_property": ["The learned potential PET-OMat, first guess at the structure, which DFT may not use (30 atoms): 16 s on 4 vCPUs (AMD EPYC).", "The learned potential PET-OMat, screening and relaxations of candidate slabs, 6 runs: from 3.6 min (at most 128 atoms, 1 face) to 21 min (at most 128 atoms, 13 faces) on 16 vCPUs (AMD EPYC), summing to 50 min.", "r²SCAN single point, 27 runs: from 10 s (30 atoms, 3×3×3 k-mesh) to 11 min (180 atoms, 28 k-points, cell with vacuum) on 16 vCPUs, summing to 52 min.", "r²SCAN relaxation in a fixed cell, 4 runs (9 k-points, cell with vacuum): from 57 s (60 atoms, 10 steps) to 2.3 min (90 atoms, 11 steps) on 16 vCPUs (AMD EPYC), summing to 7.3 min.", "r²SCAN single point with band energies, 3 runs: from 11 s (30 atoms, 3×3×3 k-mesh, bands at 1 k-point) to 1.7 min (90 atoms, 9 k-points, bands at 20 k-points, cell with vacuum) on 16 vCPUs (AMD EPYC), summing to 3.3 min.", "r²SCAN single point with band energies (30 atoms, 18 k-points, bands at 1 k-point): 25 s on 4 vCPUs (AMD EPYC).", "HSE06 single point with band energies (30 atoms, 18 k-points, bands at 4 k-points): 58 s on 16 vCPUs (AMD EPYC).", "HSE06 single point, 2 runs (60 atoms, 4 k-points, cell with vacuum): 47 to 62 s each on 16 vCPUs (AMD EPYC).", "Together these used 31 vCPU-hours.", "These runs were for 10 cuts of its faces together."]}}